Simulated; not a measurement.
{"formula": "MgMoF5", "space_group": "P2_1/c", "property": "magnetic ground state among collinear orders", "method": {"name": "r²SCAN+U (U = 2.7 eV on Mo)", "program": "dft", "known_error": "On oxides and halides with a U in our tests, it told rightly whether a magnet has a net moment or is an antiferromagnet in 158 of 184, missed measured ordered moments by 0.3 μB on average, and gave an order to 10 of 11 that really have none. Its competing phases and elements may have used any of our builds. Put on one zero, their energies agreed within 0.13 meV per atom in nine of ten, but about one magnetic run in fifty ended in another state."}, "notes": ["The moments are spins alone, and a site's is that within a sphere whose radius is about 0.4 of its atom's shortest bond. That holds only a third to three quarters of a 4d or 5d ion's spin.", "A label such as F3 counts that element's sites, in the structure's order.", "The gap in r²SCAN+U may be too narrow, but a U on Mo or W can also open a gap in a crystal that is really a metal."], "caution": "Some of these results are doubtful; see the notes after them.", "values": {"magnetic_order": "ferromagnetic", "kind_of_order_is_decided_in_this_method": false, "net_moment_μB_per_formula_unit": 3.0, "magnetisation_T": 0.38, "site_moments_μB": {"Mo": 1.68, "F3": 0.03, "F4": 0.04, "F5": 0.04}, "list_of_orders": [{"order": "parallel spins", "energy_meV_per_magnetic_atom": 0}, {"order": "spins opposed in none of the Mo–Mo pairs at 3.83 Å, none at 5.07 Å and half at 5.36 Å", "energy_meV_per_magnetic_atom": 0.1}, {"order": "spins opposed in none of the Mo–Mo pairs at 3.83 Å, all at 5.07 Å and none at 5.36 Å", "energy_meV_per_magnetic_atom": 0.1}, {"order": "spins opposed in none of the Mo–Mo pairs at 3.83 Å, none at 5.07 Å and all at 5.36 Å", "energy_meV_per_magnetic_atom": 0.1}, {"order": "spins opposed in all of the Mo–Mo pairs at 3.83 Å, all at 5.07 Å and none at 5.36 Å", "energy_meV_per_magnetic_atom": 2.1}]}, "structure": {"cell": {"a": 5.073, "b": 10.119, "c": 7.653, "beta": 108.72}, "sites": [["Mg", "4e", -0.0239, -0.0078, 0.2845], ["Mo", "4e", 0.3959, 0.2407, 0.1319], ["F", "4e", 0.073, 0.1139, 0.1179], ["F", "4e", 0.1438, 0.1019, 0.5101], ["F", "4e", 0.2623, 0.6394, 0.8284], ["F", "4e", 0.3662, 0.586, 0.2499], ["F", "4e", 0.3492, 0.166, 0.8672]], "relaxed_in": "r²SCAN+U (U = 2.7 eV on Mo)", "starting_structure": "a calculated one from the Alexandria database"}, "ground_state": {"method": "r²SCAN+U", "program": "dft", "energy_above_hull_meV_per_atom": 75}, "notes_on_the_results": {"notes": ["By their coarse meshes of k-points, the list's energies can be several meV off.", "Another structure of this formula, one from the Materials Project in space group C2/c, lies 5 meV per atom below the crystal.", "The magnetic order is undecided, since the lowest states are too close to rank with confidence. One of them has opposed spins and no net moment, and the values are for another.", "This is the lowest state found from 21 collinear starts. The list's distances and energies, per Mo, are from rougher runs with fewer k-points, on the structure relaxed from parallel spins. The gap depends on the order: in r²SCAN+U and on the same k-points, another state, with opposed spins and no net moment, has a gap that is 0.08 eV wider. In the rougher runs, an opposed order at +2.1 meV per Mo has a gap in r²SCAN+U that is 0.34 eV wider than parallel spins'. The list leaves out further states, from +0.1 up."]}}